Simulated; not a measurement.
{"formula": "Hf2Pt2InSb", "space_group": "I-42d", "property": "effective masses", "method": {"name": "r²SCAN without spin–orbit coupling or phonons, as the bare bands' conductivity masses, averaged over each edge's carriers at 300 K", "program": "The DFT code and BoltzTraP2 26.3.1", "known_error": "In our tests against HSE06 with spin–orbit coupling, r²SCAN's mean masses were 8% off for the electrons of 12 semiconductors and 13% off for the holes of nine, which were mostly too light."}, "notes": ["A carrier's mass is the harmonic mean over directions.", "The distance to the next band is the least at one k-point, among the states within 0.1 eV of the edge.", "Spin–orbit coupling on its heavy atoms can change the masses markedly.", "Spin–orbit coupling splits a degenerate valence top, and can make the holes' density-of-states mass lighter.", "The remaining notes are on the crystal's structure and ground state.", "In an intermetallic compound, boride, carbide or silicide of a transition metal, the gap in r²SCAN can be too wide as well as too narrow."], "structure": {"cell": {"a": 6.342, "c": 12.727}, "sites": [["Hf", "8c", 0, 0, 0.2451], ["Pt", "8d", 0.2553, 0.25, 0.125], ["In", "4a", 0, 0, 0], ["Sb", "4b", 0, 0, 0.5]], "relaxed_in": "r²SCAN", "starting_structure": "a calculated one from the Open Quantum Materials Database"}, "values": {"electron_mass_mₑ": 0.82, "electron_masses_by_direction_mₑ": {"in the ab plane": 0.85, "along c": 0.78}, "electron_density_of_states_mass_mₑ": 1.5, "effective_density_of_conduction_states_at_300_K_per_cm3": 4.6e+19, "conduction_bottom_at": "Γ", "distance_to_the_next_conduction_band_eV": 0.0, "hole_mass_mₑ": 0.72, "hole_masses_by_direction_mₑ": {"in the ab plane": 0.7, "along c": 0.76}, "hole_density_of_states_mass_mₑ": 2.3, "effective_density_of_valence_states_at_300_K_per_cm3": 9e+19, "valence_top_at": "Γ", "distance_to_the_next_valence_band_eV": 0.0}, "ground_state": {"method": "r²SCAN", "program": "dft", "energy_above_hull_meV_per_atom": 0, "magnetic_order": "none"}, "notes_on_the_results": {"notes": ["Two bands meet at the valence top, to within 5 meV."]}, "run_times": {"this_property": ["r²SCAN single point with band energies (12 atoms, 36 k-points, bands at 27 k-points): 22 s on 4 vCPUs (AMD EPYC).", "r²SCAN single point with band energies, 5 runs (12 atoms, 36 k-points): from 24 s (bands at 132 k-points) to 48 s (bands at 320 k-points) on 16 vCPUs (AMD EPYC), summing to 3.2 min.", "BoltzTraP2, band interpolation and Boltzmann transport (12 atoms, 7 bands, 634 irreducible k-points): 14 s on 4 vCPUs (AMD EPYC).", "Together these used 53 vCPU-minutes."]}}